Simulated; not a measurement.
{"step": "Rh(EtCp)(cod)* → Rh(cyclo[CH2CH2CHCHCH2CHCHCH])(EtCp)* + H*", "covered_by": "NH*, 9 in the cell, or 5.7 a nm²", "abbreviations": {"EtCp": "ethylcyclopentadienyl, C7H9", "cod": "1,5-cyclooctadiene, C8H12"}, "face": "Rh(111)", "about": "Part of a network of reactions for the thermal atomic layer deposition of Rh on itself. The slab was cut from the crystal at rev-vdW-DF2's lattice (a = 3.811 Å), and is 6.6 Å thick, with its lowest 50% of atoms held. In rev-vdW-DF2's tests of this slab with Cl, CO and an adatom, a finer k-mesh than the energies' moved an energy of adsorption by up to 0.01 eV (0.6%), a wider cell (where the site was the same) by 0.04 eV (2.1%), and more held layers by 0.06 eV (3.0%), where the percentages are of those energies' mean size. The clean slab has no moment in rev-vdW-DF2, but r²SCAN+rVV10 has a magnetic state that is 3 meV an atom lower, which isn't used.", "method": "Plane-wave PAW DFT in our DFT code. rev-vdW-DF2 made the structures and vibrations, from starts that learned potentials proposed, and r²SCAN+rVV10, optB88-vdW and RPBE are single points on those structures. optB88-vdW is close kin to rev-vdW-DF2, so their agreement shows little. RPBE has no dispersion, so it binds large fragments too weakly, to the slab and to each other. A star marks what is adsorbed. Energies are electronic, with no zero-point energy unless they say so. PET-MAD ran with D3 dispersion. The slab is Rh100, with its lowest 50 atoms held, in a cell of 1.57 nm² by 27.5 Å, with a dipole correction. Its k-mesh is 2×2 shifted for structures and 3×3 for energies, which are extrapolated from a Gaussian smearing of 0.2 eV. Each energy had a search for lower electronic states. rev-vdW-DF2's also tested for a magnet, and the other methods have spin only where it found one. In a bond or a structure the slab's atoms are marked (s) and the layer's (l), and z is from the slab's highest atom under the layer alone. Atoms count as bonded within 1.22 times the sum of their covalent radii plus 0.1 Å, and hollows of different stacking aren't told apart. Wavenumbers are with the slab held still, so by the reduced mass the stretch of a bond to one of its atoms is too low, by up to about half where that atom is much the lighter. The layer is held still too, so the stretch of a heavy atom's bond to one of its light atoms can be several times too low. The layer's copies are spectators, and whatever the equation names is added to them. Every structure has that same count, which stay whole on the slab but are arranged anew, and its energy is taken against the layer alone, as its own search arranged it, which needn't be the lowest way. What is added can squeeze the spectators into the rest of a small cell, which can cost more than on a wide face at this coverage. Only a metal atom that is added, bare or in a complex, may bond to spectators, and not if one of its ligands is their like. Any other bond to one counts as another species, and so as another step. Whether such a layer would form, or last at a process's temperature, isn't tested here. Each reactant and product is at its lowest found, in a cell of its own with the whole layer. But Rh(EtCp)(cod)* was sought by landing the free molecule, so a lower form may lie behind a barrier. A path may pass through such a form, and the values still count from the given one.", "the_layer_alone_in_rev-vdW-DF2": {"copies_by_their_bonds": {"N to 3 Rh": 9}}, "search": "The learned potential PET-MAD began 18 scans and 40 guesses with the bonds half made, tried tops in 64 further arrangements of the spectators, and refined the lowest. DFT tried 3 of its lowest paths, and a lower one may exist. Moves between sites, of the spectators too, are taken to be faster than the step.", "known_errors": ["Against 15 barriers of small molecules on Ru, Rh, Ir and NiAl, derived from measurements (three are those of functionals that match molecular beams, one of them RPBE), the mean absolute error was 0.41 eV (46% of the mean size) in rev-vdW-DF2, 0.50 (55%) in r²SCAN+rVV10, 0.35 (39%) in optB88-vdW and 0.16 (18%) in RPBE. On average rev-vdW-DF2 put the 7 from the gas 0.56 eV (77%) too low, the 5 splittings on the surface 0.29 eV (31%) too low and the 3 recombinations 0.28 eV (22%) too high. In rev-vdW-DF2, 29 differences between them of over 0.2 eV (0.87 on average) were 58% off, and 86% had the right sign. So rev-vdW-DF2 missed our pass mark (0.2 eV and 25%, with differences under 50% off and 85% right in sign). RPBE met it. Trends between faces are barely tested. No measured case had a halogen, a precursor or a large ligand, or was on Mo or a silicide.", "In all 26 whole reactions that were checked against tabulated enthalpies (of metal halides, carbonyls and RuO₄), all four methods put the way from the gaseous precursor to the film too far uphill, by a mean 1.6 to 1.9 eV a molecule (47% to 57% of the mean size). Their spread doesn't show this error, and how it's shared among the steps is unknown.", "That check is of clean faces. Among spectators only two values were checked, water's binding among O on Ru and CO's barrier to burning among O on Rh (with 0.44 of a layer, against the measured 0.5), and the mean absolute error was 0.18 eV (20% of the mean size) in rev-vdW-DF2, 0.33 (37%) in r²SCAN+rVV10, 0.18 (21%) in optB88-vdW and 0.27 (30%) in RPBE. These are too few for a pass.", "A lower arrangement may exist. A fragment that is no step's reactant has seldom had such a start.", "Of 161 random states and tops on covered faces, a search twice as long from another seed found one lower by over 0.1 eV for 29 (18%), by 1.12 eV at most, and only a higher one for 25. It found one for 1 of the 2 that had none.", "In 14 random cases with no spin in the narrower cells, VASP's r²SCAN+rVV10 gave the saddles' heights over their two ends within 0.008 eV of this program's on average (1.0% of their mean size), and 0.04 eV at worst."], "outcome": "The top is a saddle that was converged on DFT's forces, with a negative curvature along its mode. DFT relaxations from its two sides gave the structures before and after it. Those could stop at 0.05 eV/Å, so either may be a shelf and no true minimum.", "top_above_the_reactants_eV": {"covered": {"rev-vdW-DF2": 1.11, "r²SCAN+rVV10": 0.95, "optB88-vdW": 1.24, "RPBE": 1.98, "range": "1.03 eV, 78% of their mean size (0.29 eV without RPBE)"}, "clean": {"rev-vdW-DF2": 0.65, "r²SCAN+rVV10": 0.65, "optB88-vdW": 0.65, "RPBE": 0.82}}, "top_above_the_free_molecule_eV": {"covered": {"rev-vdW-DF2": 0.11, "r²SCAN+rVV10": -0.31, "optB88-vdW": -0.01, "RPBE": 2.45, "range": "2.76 eV, 383% of their mean size (0.42 eV without RPBE)", "signs": "differ"}, "clean": {"rev-vdW-DF2": -0.91, "r²SCAN+rVV10": -1.31, "optB88-vdW": -0.97, "RPBE": 1.19}}, "rise_of_the_top_from_the_clean_face_eV": {"rev-vdW-DF2": 1.02, "r²SCAN+rVV10": 1.0, "optB88-vdW": 0.97, "RPBE": 1.26, "range": "0.29 eV, 27% of their mean size (0.05 eV without RPBE)", "signs": "agree"}, "rates": {"about": "By transition-state theory, at kT/h over the highest in free energy of the top and the two sides, with no tunnelling, diffusion or count of equivalent paths. Where two fragments meet, a constant is per site, and is to be multiplied by both coverages. The adsorbate's atoms vibrate harmonically on a rigid slab, with imaginary modes and those under 50 cm⁻¹ raised to that, which understates the entropy of what is loosely bound. They leave out the layer's own vibrations and the entropy of its arrangements. The products apart have no energy here, so no rise to them is counted.", "°C": [200, 300, 400], "forward": {"rev-vdW-DF2_zero_point_change_to_the_top_eV": -0.24, "rev-vdW-DF2_prefactor_over_the_top_at_300_°C_per_s": "2.8e+12", "log10_rate_constant_per_s": {"rev-vdW-DF2": [3.1, 4.8, 6.0], "r²SCAN+rVV10": [4.9, 6.3, 7.3], "optB88-vdW": [1.8, 3.7, 5.1], "RPBE": [-6.2, -2.9, -0.5], "range": [11.1, 9.2, 7.8], "range_without_RPBE": [3.1, 2.6, 2.2]}}, "from_the_gas": {"about": "Of an ideal gas that is trapped at every collision, and then either leaves or takes this step, on 15 sites a nm². It assumes a free way to where the path begins, which may be a ready hole in the layer, so the real chance may be orders of magnitude lower.", "collisions_per_site_and_s_at_10_Pa": [4600.0, 4200.0, 3900.0], "log10_chance_per_collision_if_the_way_in_is_free": {"rev-vdW-DF2": [-5.2, -5.2, -5.1], "r²SCAN+rVV10": [-0.8, -1.5, -2.0], "optB88-vdW": [-4.0, -4.2, -4.3], "RPBE": [-30.1, -25.8, -22.6], "range": [29.3, 24.3, 20.6], "range_without_RPBE": [4.4, 3.7, 3.1]}}}, "in_rev-vdW-DF2": {"apart": {"Rh(EtCp)(cod)*": "it lies clear of the slab"}, "along_the_path": {"before": {"eV_against_the_top_on_the_structures_mesh": -0.67, "parting_C32–H33_Å": 1.11, "bonded": "no bond to the slab"}, "top": {"eV_against_the_top_on_the_structures_mesh": 0.0, "parting_C32–H33_Å": 1.55, "bonded": "H to 1 Rh; C to 1 Rh; H to 2 Rh"}, "after": {"eV_against_the_top_on_the_structures_mesh": -0.38, "parting_C32–H33_Å": 2.44, "bonded": "C to 1 Rh (×2); H to 1 Rh; H to 3 Rh"}}, "at_the_top": {"bonds_to_the_slab_Å": {"H31–Rh(s)": [1.95], "C32–Rh(s)": [2.28], "H33–Rh(s)": [1.7, 1.88]}, "own_bonds_Å": {"C2–C6": 1.53, "Rh1–C9": 2.29, "C6–C9": 1.5, "Rh1–C10": 2.31, "C9–C10": 1.44, "Rh1–C12": 2.29, "C10–C12": 1.42, "Rh1–C14": 2.2, "C12–C14": 1.44, "Rh1–C16": 2.26, "C9–C16": 1.43, "C14–C16": 1.44, "Rh1–C18": 2.12, "Rh1–C20": 2.12, "C18–C20": 1.43, "C20–C22": 1.53, "C22–C25": 1.54, "Rh1–C28": 2.12, "C25–C28": 1.51, "Rh1–C30": 2.14, "C28–C30": 1.43, "C30–C32": 1.5, "C18–C35": 1.52, "C32–C35": 1.54}, "bader_charge_e": -0.07, "bader_charges_e": {"Rh1": 0.49, "C2": 0.03, "C6": 0.06, "C9": -0.08, "C10": -0.12, "C12": -0.1, "C14": -0.11, "C16": -0.1, "C18": -0.09, "C20": -0.09, "C22": 0.05, "C25": 0.05, "C28": -0.07, "C30": -0.15, "C32": -0.1, "C35": 0.06}, "work_function_eV": {"the_layer_alone": 3.68, "with_it": 3.41}, "wavenumbers_cm-1": "754i 33 35 52 55 70 88 90 99 133 152 169 182 189 208 241 261 295 305 339 354 373 401 426 431 472 498 520 574 586 596 634 656 694 729 758 771 776 781 811 819 826 832 849 861 878 885 891 907 942 951 960 972 998 1006 1013 1023 1030 1044 1045 1055 1081 1132 1148 1159 1185 1201 1207 1221 1237 1251 1271 1275 1294 1302 1309 1337 1341 1346 1351 1393 1397 1413 1420 1423 1428 1431 1438 1445 1463 1540 2519 2854 2862 2863 2918 2922 2924 2932 2941 2952 2966 2990 2999 3002 3024 3032 3063 3119 3133 3142", "to_the_nearest_spectators_Å": ["H37–H(l) 2.21", "H29–H(l) 2.29", "H4–H(l) 2.32"], "structure_Å": "Rh1 0.00 0.00 4.21; C2 -1.93 -4.28 3.63; H3 -2.14 -4.57 4.67; H4 -2.86 -3.90 3.17; H5 -1.63 -5.18 3.05; C6 -0.83 -3.22 3.55; H7 0.11 -3.62 3.98; H8 -0.63 -3.00 2.48; C9 -1.19 -1.95 4.26; C10 -2.06 -0.93 3.72; H11 -2.48 -0.95 2.71; C12 -2.24 0.08 4.70; H13 -2.84 0.98 4.60; C14 -1.44 -0.29 5.84; H15 -1.38 0.27 6.78; C16 -0.85 -1.57 5.59; H17 -0.24 -2.15 6.28; C18 0.73 1.97 4.53; H19 0.04 2.50 5.20; C20 1.61 1.02 5.14; H21 1.51 0.90 6.23; C22 2.99 0.68 4.59; H23 3.68 0.47 5.42; H24 3.41 1.56 4.07; C25 2.95 -0.54 3.64; H26 3.73 -0.47 2.86; H27 3.16 -1.46 4.22; C28 1.59 -0.70 2.99; H29 1.35 -1.72 2.65; C30 0.93 0.36 2.31; H31 0.02 0.10 1.69; C32 1.52 1.74 2.16; H33 0.57 2.33 1.10; H34 2.62 1.68 2.14; C35 1.05 2.71 3.25; H36 0.14 3.25 2.92; H37 1.82 3.48 3.43; Rh(s) 0.52 -0.15 -0.17; Rh(s) 1.79 2.17 -0.07; Rh(s) -0.88 2.26 -0.11; H(l) 1.73 5.30 2.18; H(l) 1.71 -3.92 2.15; H(l) -4.82 -3.15 2.20"}}, "notes": ["Rh(EtCp)(cod)* is bound differently on the clean face (C to 1 Rh (×2)), so the two faces' values are of unlike states.", "In RPBE the reactant lies above the free molecule at this structure, so barriers and rates from that state mean little there."], "doubts": ["The barrier to getting through the layer from the gas has no estimate here, and may be what limits this step."], "run_times": ["a search for a fragment's layers with the learned potential PET-MAD (162 atoms): 2,649 s on 16 vCPUs (AMD EPYC).", "anneals by molecular dynamics, and relaxations with a learned potential, and not DFT (118 atoms): 111 s on one shared H100.", "relaxations with a learned potential, and not DFT (118 atoms): 1 s on one shared H100.", "rev-vdW-DF2 relaxation of a slab in our DFT code, 4 runs (118 atoms): 83 to 121 s each on 16 vCPUs (AMD EPYC).", "rev-vdW-DF2 single point on a slab in our DFT code, with a search for lower electronic states, 4 runs (118 to 155 atoms): 78 to 3,319 s each on 16 vCPUs (AMD EPYC, Intel Xeon).", "a search for a fragment's poses with the learned potential PET-MAD (137 atoms): 1,999 s on 16 vCPUs (Intel Xeon).", "a search for a step's saddles with the learned potential PET-MAD, 2 runs (137 to 155 atoms): 1,651 to 2,618 s each on 16 vCPUs (AMD EPYC).", "a search for a fragment's poses among spectators with the learned potential PET-MAD (155 atoms): 730 s on 16 vCPUs (AMD EPYC).", "rev-vdW-DF2 search for a saddle and its ends in our DFT code, with the learned potential PET-MAD choosing the steps (155 atoms): 3,208 s on 16 vCPUs (Intel Xeon).", "r²SCAN+rVV10 single point on a slab in our DFT code, with a search for lower electronic states, 2 runs (118 to 155 atoms): 411 to 1,090 s each on 16 vCPUs (AMD EPYC, Intel Xeon).", "optB88-vdW single point on a slab in our DFT code, with a search for lower electronic states, 2 runs (118 to 155 atoms): 148 to 203 s each on 16 vCPUs (AMD EPYC).", "RPBE single point on a slab in our DFT code, with a search for lower electronic states, 2 runs (118 to 155 atoms): 116 to 302 s each on 16 vCPUs (AMD EPYC, Intel Xeon).", "rev-vdW-DF2 force constants of an adsorbate by finite differences in our DFT code, 7 runs (155 atoms): 1,188 to 6,506 s each on 16 vCPUs (AMD EPYC, Intel Xeon)."]}